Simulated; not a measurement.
{"formula": "CaCoTe2O8", "space_group": "Cmmm", "property": "surface energy and band edges", "of": {"face": "(1 3 0)", "termination": "half a plane of Te, with 2 O at 0.62 Å beneath it as cut"}, "method": {"name": "r²SCAN+U (U = 2.3 eV on Co) on a slab", "program": "dft"}, "notes": ["The cut leaves half of one plane on each side, and a face that ends in a whole plane can have very different values.", "The cut breaks 9.1 Te–O (1.85 to 2.02 Å), 3.0 Ca–O (2.33 Å) and 3.0 Co–O (2.25 Å) bonds per nm², for the two new faces together.", "In the slab, the orbitals that have a U started from the crystal's own filling. The free atoms were slightly shaken. The outer ions' other fillings weren't searched, and one may lie lower.", "The slab is bare and stoichiometric. A learned potential (PET-OMat) chose its cut and starting positions, from which r²SCAN+U relaxed it.", "The values leave out spin–orbit coupling.", "The remaining notes are on the crystal's structure and ground state.", "In our tests on oxides, the gap in r²SCAN with a U missed measured ones by 0.5 eV on average, and was about as often too wide as too narrow.", "r²SCAN+U can choose the wrong magnetic order, or give one to a crystal that really has none."], "caution": "Some of these results are doubtful; see the notes after them.", "values": {"surface_energy_J_per_m2": null, "ionisation_energy_eV": null, "electron_affinity_eV": null}, "structure": {"cell": {"a": 6.622, "b": 7.125, "c": 6.241}, "sites": [["Ca", "2a", 0, 0, 0], ["Co", "2d", 0, 0, 0.5], ["Te", "4l", 0, 0.5, 0.2549], ["O", "4i", 0, 0.3264, 0], ["O", "4j", 0, 0.3153, 0.5], ["O", "8o", 0.2202, 0, 0.2642]], "relaxed_in": "r²SCAN+U (U = 2.3 eV on Co)", "starting_structure": "a calculated one from the Alexandria database", "slab": {"atoms": 72, "thickness_A": 13.4, "surface_cell": {"a": 6.24, "b": 10.55, "gamma": 90.0}}}, "ground_state": {"method": "r²SCAN+U", "program": "dft", "energy_above_hull_meV_per_atom": 109, "magnetic_order": "antiferromagnetic"}, "notes_on_the_results": {"notes": ["Those differ slightly, which adds to the error of any difference between the runs, and can by itself fail a check.", "The slab, or the cell that it's set against, may not have kept the crystal's state of spins and orbitals, since the slab has under a quarter of that cell's gap. So its figures are unreliable, and none is given as a value."], "on_the_method": {"known_error": "None applies, since it gives no value."}}, "run_times": {"this_property": ["The learned potential PET-OMat, first guess at the structure, which DFT may not use (24 atoms): 8 s on 4 vCPUs (Intel Xeon).", "The learned potential PET-OMat, screening and relaxations of candidate slabs, 4 runs: from 2.6 min (at most 96 atoms, 1 face) to 6.3 min (at most 200 atoms, 3 faces) on 16 vCPUs, summing to 17 min.", "r²SCAN+U relaxation in a fixed cell, 10 runs (spin-polarised): from 93 s (24 atoms, 48 k-points, 6 steps) to 27 min (120 atoms, 9 k-points, cell with vacuum, 8 steps) on 16 vCPUs, summing to 69 min.", "r²SCAN+U single point, 15 runs (spin-polarised): from 8 s (24 atoms, 56 k-points) to 4.3 min (120 atoms, 8 k-points, cell with vacuum) on 16 vCPUs, summing to 25 min.", "r²SCAN+U single point with band energies, 3 runs (120 atoms, bands at 17 k-points, spin-polarised, cell with vacuum): from 8.7 min (12 k-points) to 12 min (8 k-points) on 16 vCPUs, summing to 30 min.", "r²SCAN+U single point with band energies (24 atoms, 30 k-points, bands at 1 k-point, spin-polarised): 20 s on 4 vCPUs (Intel Xeon).", "HSE06 single point with band energies (24 atoms, 30 k-points, bands at 1 k-point, spin-polarised): 22 s on 16 vCPUs (AMD EPYC).", "HSE06 single point (72 atoms, 2 k-points, spin-polarised, cell with vacuum): 50 min on 16 vCPUs (Intel Xeon).", "HSE06 single point, 2 runs (72 atoms, 6 k-points, spin-polarised, cell with vacuum): 3.4 to 5.7 h each on 32 vCPUs (Intel Xeon).", "r²SCAN+U relaxation in a fixed cell, with its SCF unconverged (72 atoms, 6 k-points, spin-polarised, cell with vacuum): 22 min on 16 vCPUs (Intel Xeon).", "r²SCAN+U relaxation in a fixed cell (72 atoms, 6 k-points, spin-polarised, cell with vacuum, 15 steps): 74 min on 32 vCPUs (AMD EPYC).", "Together these used 387 vCPU-hours.", "These runs were for 4 cuts of its faces together."]}}